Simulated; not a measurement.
{"formula": "CuVO3F", "space_group": "P-1", "property": "phonon spectrum", "method": {"name": "harmonic phonons by finite displacements in r²SCAN", "program": "The DFT code for the forces and phonopy 4.13 for the interpolation, with our own scripts for the force constants and sums", "known_error": "In our tests of r²SCAN on magnetic insulators, mostly with a U, the highest optical frequency at Γ, without any longitudinal shift, was typically 1% from the measured one and at worst 35% (17 crystals), and the entropy, which lacks the spins' part, up to 22% too low (4)."}, "notes": ["The force constants are from frozen waves at 8 distinct wavevectors, on a superlattice that is at least 7 Å across.", "The LO–TO splitting is from Born charges and ε∞ found by perturbation theory with PBEsol+U, on the crystal as relaxed in PBEsol+U, with a U of 7 eV on Cu and 2.4 eV on V, so the longitudinal modes and the highest frequency are less sure than the rest.", "The optical frequencies at Γ are without the shift of the longitudinal modes.", "The sums over the modes are given whether or not the crystal survives to each temperature, and leave out anharmonicity, thermal expansion and the spins' part.", "An instability between the calculated wavevectors could be missed, as could a weak one to a uniform strain.", "The Debye temperature is that of a Debye spectrum with the same mean frequency, and can lie far from the usual one, which rests on the sound waves.", "The dispersion's lines are in the reciprocal axes of the conventional cell, and run from Γ up to the wave that doubles the primitive cell. A point with * is interpolated, which is least sure for the lowest branches, and can make a real mode imaginary. At ζ = 0 the longitudinal modes have their shift for that direction. On a superlattice under 10 Å across, a low mode with * can be off by half or more, as one was in our test of HfVGe. Here the interpolation may well make the lowest modes too soft.", "Wavevectors q are in the reciprocal axes of the conventional cell.", "The remaining notes are on the crystal's structure and ground state.", "r²SCAN can choose the wrong magnetic order, or give one to a crystal that really has none."], "caution": "Some of these results are doubtful; see the notes after them.", "values": {"has_imaginary_modes": false, "highest_frequency_cm-1": 1038, "optical_frequencies_at_gamma_cm-1": [96, 120, 137, 146, 164, 175, 188, 205, 209, 238, 252, 274, 290, 295, 305, 323, 338, 341, 348, 383, 397, 429, 440, 459, 459, 485, 503, 520, 650, 654, 731, 948, 982], "highest_longitudinal_frequency_at_gamma_cm-1": 1038, "frequencies_at_zone_boundary_cm-1": {"q = (0, 0, 1/2)": [53, 79, 91, 92, 128, 137, 155, 164, 190, 193, 208, 224, 253, 257, 276, 284, 297, 303, 312, 317, 342, 349, 352, 382, 426, 443, 447, 464, 493, 523, 530, 650, 680, 758, 965, 1019], "q = (0, 1/2, 0)": [63, 78, 97, 99, 122, 141, 160, 168, 175, 175, 227, 227, 241, 242, 267, 278, 281, 295, 300, 309, 367, 373, 400, 401, 422, 451, 466, 476, 488, 533, 537, 650, 692, 750, 970, 982], "q = (0, 1/2, 1/2)": [81, 88, 101, 124, 127, 137, 162, 177, 190, 207, 216, 227, 241, 254, 273, 275, 288, 291, 307, 311, 326, 339, 386, 399, 439, 449, 464, 469, 487, 502, 539, 649, 671, 788, 968, 988], "q = (1/2, 0, 0)": [85, 102, 106, 135, 136, 155, 168, 177, 186, 219, 235, 236, 256, 266, 295, 300, 318, 329, 366, 378, 387, 397, 405, 409, 431, 443, 485, 488, 503, 537, 582, 690, 795, 821, 957, 958], "q = (1/2, 0, 1/2)": [93, 102, 115, 143, 150, 155, 177, 189, 214, 225, 236, 241, 266, 269, 287, 292, 294, 319, 332, 352, 377, 400, 412, 419, 441, 452, 479, 493, 511, 532, 581, 684, 798, 816, 961, 962], "q = (1/2, 1/2, 0)": [98, 110, 110, 119, 148, 155, 164, 172, 195, 197, 216, 226, 257, 259, 267, 280, 329, 334, 370, 387, 398, 401, 415, 421, 435, 435, 467, 500, 520, 525, 595, 685, 807, 807, 955, 961], "q = (1/2, 1/2, 1/2)": [102, 106, 131, 141, 143, 161, 179, 183, 199, 211, 212, 245, 256, 260, 273, 290, 299, 328, 334, 353, 390, 393, 412, 426, 447, 451, 482, 495, 523, 526, 597, 676, 803, 814, 957, 965]}, "dispersion_cm-1": {"(ζ, 0, 0)": {"ζ = 0": [0, 0, 0, 96, 121, 137, 146, 164, 188, 190, 209, 214, 242, 252, 279, 290, 300, 305, 332, 338, 348, 374, 397, 400, 438, 440, 459, 466, 503, 516, 650, 653, 731, 801, 949, 982], "ζ = 1/4*": [68, 75, 106, 127, 131, 151, 176, 185, 193, 203, 220, 238, 244, 268, 276, 285, 303, 317, 356, 364, 383, 392, 409, 412, 429, 432, 451, 459, 493, 520, 596, 706, 749, 819, 948, 977], "ζ = 1/2": [85, 102, 106, 135, 136, 155, 168, 177, 186, 219, 235, 236, 256, 266, 295, 300, 318, 329, 366, 378, 387, 397, 405, 409, 431, 443, 485, 488, 503, 537, 582, 690, 795, 821, 957, 958]}, "(0, ζ, 0)": {"ζ = 0": [0, 0, 0, 96, 131, 137, 146, 164, 188, 189, 209, 211, 238, 252, 274, 290, 298, 305, 325, 338, 342, 348, 388, 397, 440, 455, 459, 481, 503, 508, 538, 650, 712, 731, 973, 982], "ζ = 1/4*": [40, 42, 85, 102, 126, 128, 142, 166, 179, 197, 212, 220, 239, 247, 273, 284, 290, 302, 307, 321, 355, 366, 393, 399, 431, 453, 462, 479, 493, 522, 539, 650, 701, 742, 971, 982], "ζ = 1/2": [63, 78, 97, 99, 122, 141, 160, 168, 175, 175, 227, 227, 241, 242, 267, 278, 281, 295, 300, 309, 367, 373, 400, 401, 422, 451, 466, 476, 488, 533, 537, 650, 692, 750, 970, 982]}, "(0, 0, ζ)": {"ζ = 0": [0, 0, 0, 96, 120, 137, 146, 164, 177, 188, 209, 212, 238, 252, 281, 290, 305, 307, 328, 338, 344, 348, 386, 397, 430, 440, 459, 460, 489, 503, 530, 650, 680, 731, 982, 1038], "ζ = 1/4*": [32, 49, 93, 105, 108, 133, 153, 160, 175, 186, 209, 226, 231, 256, 278, 291, 301, 310, 322, 338, 343, 348, 363, 382, 429, 442, 454, 463, 491, 514, 530, 650, 680, 745, 973, 1029], "ζ = 1/2": [53, 79, 91, 92, 128, 137, 155, 164, 190, 193, 208, 224, 253, 257, 276, 284, 297, 303, 312, 317, 342, 349, 352, 382, 426, 443, 447, 464, 493, 523, 530, 650, 680, 758, 965, 1019]}}, "density_of_states": {"bin_width_cm-1": 100, "percent_of_modes": [5, 20, 20, 17, 16, 7, 3, 4, 1, 5, 0]}, "mean_frequency_cm-1": 372, "mean_frequency_by_element_cm-1": {"Cu": 202, "V": 365, "O": 455, "F": 297}, "debye_temperature_of_the_mean_frequency_K": 713, "widest_gap_cm-1": 120, "branch_groups": [{"branches": 34, "range_cm-1": [0, 827], "kinetic_energy_percent": {"O": 48, "Cu": 18, "F": 18, "V": 17}}, {"branches": 2, "range_cm-1": [947, 1038], "kinetic_energy_percent": {"O": 81, "V": 18}}], "zero_point_energy_meV_per_atom": 69.1, "vibrational_free_energy_meV_per_atom": {"50 K": 69, "100 K": 68, "200 K": 59, "298 K": 43, "600 K": -41, "1000 K": -207}, "vibrational_entropy_J_per_K_mol_atoms": {"50 K": 1.0, "100 K": 4.3, "200 K": 12.1, "298 K": 18.9, "600 K": 33.7, "1000 K": 45.8}, "isochoric_heat_capacity_J_per_K_mol_atoms": {"50 K": 2.4, "100 K": 7.6, "200 K": 15.0, "298 K": 18.9, "600 K": 22.9, "1000 K": 24.2}, "isochoric_specific_heat_at_298_K_J_per_g_K": 0.624, "mean_on_site_force_constant_N_per_m": {"Cu": 207, "V": 553, "O": 252, "F": 114}, "rms_displacement_along_one_axis_at_298_K_Å": null, "rms_displacement_along_one_axis_at_0_K_Å": null, "rms_displacement_by_axis_at_298_K_Å": null}, "structure": {"cell": {"a": 3.514, "b": 6.377, "c": 6.368, "alpha": 67.47, "beta": 87.75, "gamma": 83.04}, "sites": [["Cu", "2i", 0.2161, 0.3448, 0.2054], ["V", "2i", 0.2419, 0.1676, 0.7871], ["O", "2i", 0.1869, 0.3941, 0.887], ["O", "2i", 0.2224, 0.3075, 0.513], ["O", "2i", 0.2527, 0.9157, 0.1448], ["F", "2i", 0.312, 0.8576, 0.7415]], "relaxed_in": "r²SCAN", "starting_structure": "a calculated one from the Open Quantum Materials Database"}, "ground_state": {"method": "r²SCAN", "program": "dft", "energy_above_hull_meV_per_atom": 0, "magnetic_order": "antiferromagnetic"}, "notes_on_the_results": {"notes": ["No mode is imaginary at the wavevectors that were calculated. Between them the interpolation dips to 33i cm⁻¹ in a few modes, which is probably its own error. Calculated directly at q = (1/8, 1/8, 0), where it gave 29i, the lowest mode is 34 cm⁻¹.", "The zone's boundary is listed only where a wave doubles the cell. The softest mode there has 35% of its kinetic energy on V, 29% on O, 25% on Cu and 11% on F.", "The displacements are unsettled and may be far off, and the sums at 50 to 200 K are less sure than the rest, since they rest on the longest waves, which the interpolation makes too soft.", "The forces are those of its calculated antiferromagnetic order at 0 K.", "The remaining notes are on the crystal's structure and ground state.", "Without a U, the gap in r²SCAN of a compound with moments on an open d shell can be several times too narrow."]}, "run_times": {"this_property": ["r²SCAN single point, 182 runs (spin-polarised): from 11 s (12 atoms, 240 k-points) to 4.1 min (96 atoms, 30 k-points) on 16 vCPUs (AMD EPYC), summing to 3.0 h.", "PBEsol+U single point, 4 runs (12 atoms, spin-polarised): from 11 s (48 k-points, light settings) to 25 s (84 k-points) on 4 vCPUs (AMD EPYC), summing to 81 s.", "PBEsol+U single point (12 atoms, 324 k-points, spin-polarised): 27 s on 16 vCPUs (AMD EPYC).", "PBEsol+U search for the lowest filling of the orbitals, 2 runs (12 atoms, 24 k-points, spin-polarised, light settings): 15 to 28 s each on 4 vCPUs (AMD EPYC).", "PBEsol+U relaxation (12 atoms, 84 k-points, spin-polarised, 7 steps): 8 s on 16 vCPUs (AMD EPYC).", "PBEsol+U single point with band energies, 3 runs (12 atoms, 324 k-points, spin-polarised): from 23 s (bands at 61 k-points) to 37 s (bands at 221 k-points) on 16 vCPUs (AMD EPYC), summing to 83 s.", "PBEsol+U DFPT permittivity and Born charges with their ground state (12 atoms, 128 k-points, further k-points of its own for the field's response, spin-polarised): 56 s on 16 vCPUs (AMD EPYC).", "phonopy, phonon spectrum and thermal properties from given force constants (12 atoms): 9 s on 4 vCPUs (Intel Xeon).", "phonopy, phonon density of states from given force constants (12 atoms): 5 s on 4 vCPUs (Intel Xeon).", "phonopy, phonon dispersion from given force constants (12 atoms): 2 s on 4 vCPUs (Intel Xeon).", "Together these used 48 vCPU-hours."]}}